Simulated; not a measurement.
{"formula": "MnHfF6", "space_group": "C2/m", "property": "orbital make-up of the electronic states", "method": {"name": "r²SCAN+U+rVV10 (U = 1.7 eV on Mn), with Löwdin's projections of the states", "program": "our DFT code", "known_error": "In our tests on eleven compounds of Cr to Ni, VASP's U, which acts on other orbitals than our DFT code's, gave the d states 1 to 9 points more of the valence edge, in one made the lowest empty state another band's, and moved the d states' centre up by up to 0.4 eV and the anion's p down by up to 0.6 in the five where those were compared, while another choice of orbitals often changes a share by 10 to 60% of itself."}, "notes": ["Our DFT code projects the states on free atoms' orbitals, made orthogonal by Löwdin's method, and our own script averages over energy, so counts and shares are approximate.", "A shell's centre is the mean energy of the middle 80% of its filled states, over all its element's atoms, and its marks are the means around their 10% and 90% points. Its count includes its share of the bonds, so a formally empty shell has one too.", "What a shell has below the lowest energy that is counted, as in the 2s bands of N, O and F, is left out, so its count can be short.", "Energies are from the valence-band top, and states are counted down to −12 eV. A shell may have gaps between its marks, so its centre is a mean and needn't be a level. Weight in a distant band can pull a mark far out, and the centre too.", "The U lowers the filled states of the shell that it acts on and raises the empty ones, so these figures depend on its size.", "The shares of the highest filled and the lowest empty state are means over any states that are degenerate with them. Those within 0.3 eV can differ, since a flatter band nearby can outweigh that state.", "These states are calculated without spin–orbit coupling, which would split Hf 5d.", "The remaining notes are on the crystal's structure and ground state.", "In our tests on five chlorides and bromides, the gap in r²SCAN with a U was up to 1.5 eV too narrow. We have tested no fluoride, whose gap may be several eV too narrow.", "r²SCAN+U+rVV10 can choose the wrong magnetic order, or give one to a crystal that really has none."], "caution": "Some of these results are doubtful; see the notes after them.", "structure": {"cell": {"a": 5.224, "b": 8.192, "c": 5.22, "beta": 101.99}, "sites": [["Mn", "2a", 0, 0, 0], ["Hf", "2d", 0, 0.5, 0.5], ["F", "4i", 0.25, 0, 0.7418], ["F", "8j", 0.2319, 0.3424, 0.7375]], "relaxed_in": "r²SCAN+U+rVV10 (U = 1.7 eV on Mn)", "starting_structure": "a calculated one from the Alexandria database"}, "values": {"filled_shells": {"Mn 3d": {"electrons_per_atom": 5.1, "centre_eV": -1.7, "lower_mark_eV": -5.0, "upper_mark_eV": -0.3}, "Hf 5d": {"electrons_per_atom": 1.4, "centre_eV": -5.27, "lower_mark_eV": -6.1, "upper_mark_eV": -4.1}, "F 2p": {"electrons_per_atom": 5.6, "centre_eV": -4.24, "lower_mark_eV": -5.7, "upper_mark_eV": -3.1}}, "shares_within_0.3_eV_of_the_valence_band_top_percent": {"Mn 3d": 72, "F 2p": 23, "Hf 5d": 1, "the rest": 3}, "shares_within_0.3_eV_of_the_conduction_band_bottom_percent": {"Hf 5d": 22, "F 2p": 3, "Mn 3d": 1, "the rest": 75}, "shares_of_the_highest_filled_state_percent": {"Mn 3d": 69, "F 2p": 28, "the rest": 2}, "shares_of_the_lowest_empty_state_percent": {"Hf 5d": 15, "F 2p": 1, "the rest": 83}, "other_spins_edge_below_the_valence_band_top_eV": 2.78, "other_spins_edge_above_the_conduction_band_bottom_eV": 0.3, "top_and_bottom_have_opposite_spins": false}, "ground_state": {"method": "r²SCAN+U+rVV10", "program": "our DFT code", "energy_above_hull_meV_per_atom": 86, "magnetic_order": "ferromagnetic", "kind_of_order_is_decided_in_this_method": false}, "repeats": [{"of": "the analysis of the shells", "report": ["Our own script projected VASP's r²SCAN+U+rVV10 states of our DFT code's structure on free atoms' orbitals, made orthogonal by Löwdin's method, so counts and shares are approximate.", "Filled states per atom, of the shells that this analysis covers, with their centre, and in brackets their mean energies around the 10% and the 90% mark: Mn 3d, 5.1 electrons at −1.49 eV (−4.90 to −0.26); Hf 5d, 1.4 electrons at −5.44 eV (−6.28 to −4.30); F 2p, 5.6 electrons at −4.42 eV (−5.88 to −3.32).", "Energies are from the valence-band top, and states are counted down to −12 eV. A shell may have gaps between its marks, and a little weight in a distant band can pull either one far out.", "VASP's U acts on other orbitals than our DFT code's. In our tests on eleven crystals it gave the metal's d states 1 to 9 percentage points more of the valence edge, and in one the lowest empty state was another band's. It put the d states' centre up to 0.4 eV higher in the five where that was compared, and in two of those the anion's p centre 0.3 to 0.6 eV lower."]}, {"of": "the analysis of the band edges", "report": ["Our own script projected VASP's r²SCAN+U+rVV10 states of our DFT code's structure on free atoms' orbitals, made orthogonal by Löwdin's method, so counts and shares are approximate.", "States within 0.3 eV of the valence-band top: 75% Mn 3d, 21% F 2p, 1% Hf 5d and 3% in other orbitals. The highest filled state itself is 72% Mn 3d and 25% F 2p.", "States within 0.3 eV of the conduction-band bottom: 26% Hf 5d, 3% F 2p, 1% Mn 3d and 70% in other orbitals. The lowest empty state itself is 17% Hf 5d, 1% F 2p, 1% Mn 3d and 82% in other orbitals.", "The analysis covers only Mn 3d, Hf 5d and F 2p, so any other shell, such as the s of Mn and Hf, counts among the other orbitals, however large its part.", "The other spin's edge lies 2.97 eV below the top and 0.28 eV above the bottom. The top and the bottom have the same spin.", "VASP's U acts on other orbitals than our DFT code's. In our tests on eleven crystals it gave the metal's d states 1 to 9 percentage points more of the valence edge, and in one the lowest empty state was another band's. It put the d states' centre up to 0.4 eV higher in the five where that was compared, and in two of those the anion's p centre 0.3 to 0.6 eV lower."]}], "notes_on_the_results": {"notes": ["The rest of the states lies in shells that aren't named, such as most elements' outer s, or in no orbital, as between the atoms. At the conduction-band bottom it is so large that the named shells are a poor description. Most metals' empty p shells aren't projected on, so their neighbours' counts and shares take in part of that weight.", "The remaining notes are on the crystal's structure and ground state.", "Another structure of this formula, one from the Materials Project in space group Fm-3m, lies 50 meV per atom below the crystal.", "The magnetic order is undecided, since the lowest states are too close to rank with confidence.", "The gap depends on the order: in r²SCAN+U+rVV10 and on the same k-points, another state, with opposed spins and no net moment, has a gap that is 0.38 eV wider."]}, "run_times": {"this_property": ["Our DFT code, r²SCAN+U+rVV10 single point with density of states (8 atoms, 180 k-points, 1,859-point k-mesh for the density of states, spin-polarised): 25 s on 16 vCPUs (AMD EPYC)."]}}